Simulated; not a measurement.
{"formula": "AlTi4N3", "space_group": "P6_3/mmc", "property": "core-level shift in X-ray photoemission", "of": {"line": "Al 2p", "reference": "aluminium, in space group 225"}, "method": {"name": "r²SCAN without spin–orbit coupling, with a core electron lifted to the Fermi level on one atom in a supercell of 144 atoms, and the valence electrons relaxed (ΔSCF). Our own script subtracts the reference crystal's result", "program": "VASP 6.6.1", "known_error": "In our tests on 43 lines of metals it missed the measured shifts by 0.3 eV on average, and Pd's and Pt's in intermetallics were about 0.6 too high."}, "notes": ["A positive shift is a higher binding energy than the reference's. The initial-state part is from the level's depth in the ground state, and the screening part is positive where the hole is screened less well than in the reference. Satellites, vibrations and surfaces are left out.", "The level's depth is from the crystal's own cell, and the screening part from two runs of the supercell with the same settings, with the hole and without. There the hole's atom is a species of its own, and the others may have softer PAW files.", "The reference was calculated at its measured structure."], "caution": "The crystal's structure or ground state is in some doubt; see the notes after the results.", "values": {"binding_energy_from_the_fermi_level_eV": 72.13, "binding_energy_shift_eV": -0.57, "initial_state_part_eV": -0.84, "screening_part_eV": 0.27, "counted_from": "the Fermi level", "reference_counted_from": "the Fermi level"}, "structure": {"cell": {"a": 2.98, "c": 23.405}, "sites": [["Al", "2c", "1/3", "2/3", 0.25], ["Ti", "4e", 0, 0, 0.1544], ["Ti", "4f", "1/3", "2/3", 0.0539], ["N", "2a", 0, 0, 0], ["N", "4f", "1/3", "2/3", 0.6052]], "relaxed_in": "r²SCAN", "starting_structure": "a measured one from the Crystallography Open Database"}, "ground_state": {"method": "r²SCAN", "program": "our DFT code", "energy_above_hull_meV_per_atom": 0, "magnetic_order": "none"}, "notes_on_the_results": {"notes": ["The remaining notes are on the crystal's structure and ground state.", "The ground state's bands, in r²SCAN, touch or overlap only slightly, and that functional can close a real gap."]}, "run_times": {"this_property": ["VASP, r²SCAN ground state with its core levels, 2 runs: 12 s (1 atom, 23×23×23 k-mesh) and 4.7 min (16 atoms, 867 k-points) on 16 vCPUs.", "VASP, r²SCAN ΔSCF core-level binding energy from a ground state and a core-hole run, 2 runs: 77 s (27 atoms, 4×4×4 k-mesh) and 1.8 h (144 atoms, 32 k-points) on 16 vCPUs (AMD EPYC).", "Together these used 30 vCPU-hours.", "Its runs, timed or not, include those on its reference."]}}